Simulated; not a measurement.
{"formula": "NiPS4", "space_group": "P-1", "property": "dielectric response", "method": {"name": "r²SCAN+rVV10 finite displacements for the vibrations and the Born charges, by forces and Berry phases, and PBEsol+U (U = 6.2 eV on Ni) perturbation theory for the electronic permittivity, at 0 K, in its magnetic order", "program": "dft", "known_error": "In our tests on magnetic insulators, nearly all with a U, PBEsol's electronic permittivity on its own structures was typically 17% above the measured one (17 crystals, whose mean errors ran from 5 to 40%), and in CrN, where it stood in as it does here, both permittivities were about 35% above those of one measured film, but no tested crystal was made of layers or chains."}, "notes": ["The indices and the reflectance, at normal incidence, hold well below the gap and above the vibrations, and the polarisability is by Clausius and Mossotti's relation. A single permittivity is a mean over directions, and the single index and the reflectance follow from the mean electronic permittivity. The principal indices are listed lowest first, and the birefringence is their spread.", "Tensors have x along a and y in the plane of a and b, and a Born tensor is that of the atom at its site's listed position, with a row for each direction of the field. An element's sites are numbered in the structure's order.", "The listed frequencies are harmonic, at Γ and transverse, with each degenerate set given once. Stability away from Γ wasn't calculated.", "The remaining notes are on the crystal's structure and ground state.", "r²SCAN's large moments can open a gap in a chalcogenide or pnictide of Fe, Co or Ni that is really a metal, as FeSe is, though a real gap may also be over twice as wide.", "r²SCAN+rVV10 can choose the wrong magnetic order, or give one to a crystal that really has none."], "caution": "Some of these results are doubtful; see the notes after them.", "values": {"static_permittivity": 9.75, "electronic_permittivity": 6.53, "ionic_permittivity": 3.22, "refractive_index": 2.55, "principal_refractive_indices": [2.129, 2.197, 3.196], "birefringence": 1.067, "reflectance_below_the_gap": 0.191, "electronic_polarisability_Å3_per_formula_unit": 22.4, "static_permittivity_tensor": [[5.76, -2.7, -2.41], [-2.7, 12.3, 6.8], [-2.41, 6.8, 11.2]], "electronic_permittivity_tensor": [[5.02, -1.19, -1.0], [-1.19, 7.45, 2.47], [-1.0, 2.47, 7.11]], "born_charges_e": [{"site": "Ni1", "mean": 1.31, "tensor": [[-0.4, -0.25, -0.09], [0.56, 2.87, 1.56], [0.65, 1.97, 1.44]]}, {"site": "Ni2", "mean": 1.31, "tensor": [[0.18, -0.22, -0.88], [0.21, 1.06, 2.42], [0.12, 1.14, 2.69]]}, {"site": "P", "mean": 3.11, "tensor": [[1.61, -0.93, -0.78], [-2.33, 4.26, 2.6], [-2.09, 3.21, 3.45]]}, {"site": "S1", "mean": -1.22, "tensor": [[-0.01, 0.27, 0.27], [0.38, -2.21, -1.38], [0.28, -1.72, -1.45]]}, {"site": "S2", "mean": -1.04, "tensor": [[-0.43, 0.46, 0.26], [0.65, -1.46, -0.77], [0.38, -1.05, -1.22]]}, {"site": "S3", "mean": -0.98, "tensor": [[-0.75, 0.17, 0.18], [0.47, -1.24, -0.85], [0.56, -0.87, -0.95]]}, {"site": "S4", "mean": -1.18, "tensor": [[-0.32, 0.26, 0.56], [0.45, -1.32, -1.59], [0.49, -1.12, -1.89]]}], "infrared_active_frequencies_cm-1": [61, 82, 89, 135, 143, 146, 172, 228, 233, 256, 355, 373, 380, 389, 428, 552, 559, 601], "permittivity_that_each_adds": [0.01, 0.01, 0.06, 0.01, 0.03, 0.01, 0.0, 0.19, 0.06, 1.53, 0.8, 0.0, 0.09, 0.0, 0.0, 0.08, 0.02, 0.31], "other_optical_frequencies_cm-1": [40, 57, 74, 133, 187, 190, 218, 283, 288, 332, 335, 434, 537, 543, 611], "highest_polar_longitudinal_frequency_cm-1": 640}, "structure": {"cell": {"a": 5.704, "b": 6.808, "c": 7.842, "alpha": 77.55, "beta": 84.3, "gamma": 77.12}, "sites": [["Ni", "1a", 0, 0, 0], ["Ni", "1h", 0.5, 0.5, 0.5], ["P", "2i", 0.2427, 0.7603, 0.7414], ["S", "2i", 0.0698, 0.2481, 0.1064], ["S", "2i", 0.2142, 0.782, 0.482], ["S", "2i", 0.3251, 1.0005, 0.8202], ["S", "2i", 0.4974, 0.4905, 0.7782]], "relaxed_in": "r²SCAN+rVV10", "starting_structure": "a calculated one from the Alexandria database"}, "ground_state": {"method": "r²SCAN+rVV10", "program": "dft", "energy_above_hull_meV_per_atom": 115, "magnetic_order": "antiferromagnetic"}, "notes_on_the_results": {"notes": ["Perturbation theory here doesn't take r²SCAN with spin, so the electronic permittivity is PBEsol+U's, on the same structure. HSE06 gave no electronic permittivity. The response to a field didn't converge with the k-points of our usual mesh, and no finer one was run. So PBEsol stood in for HSE06, with a U of 6.2 eV on Ni. In our tests PBEsol+U's value was 8 to 34% above HSE06's in seven magnets, and 81% in one with a narrow gap, so it doesn't compare well with another crystal's in HSE06.", "Of the 3.22 that the ions add to the mean permittivity, 1.53 comes from the vibration at 256 cm⁻¹ (kinetic energy 69% S and 29% P), 0.80 from that at 355 cm⁻¹ (68% Ni and 32% S) and 0.31 from that at 601 cm⁻¹ (58% P and 41% S). The lowest vibration that adds 0.1 or more is at 228 cm⁻¹ (67% S and 25% P), and adds 0.19. The polar vibrations' mean frequency, weighted by what each adds and taken over inverse squares, is 286 cm⁻¹. That leaves out those under 143 cm⁻¹, which together add only 0.09.", "The lowest optical vibration's kinetic energy is 86% S and 14% P, and the highest one's 60% P and 40% S.", "With so narrow a gap the electronic permittivity can be far off.", "Whether it has a gap depends on its magnetic state, since it is a metal in at least one other that was tried.", "The structure's symmetry forbids piezoelectricity.", "For comparison, the crystal was relaxed again and calculated wholly in PBEsol, with a U of 6.2 eV on Ni, without dispersion forces. Its volume there is 9.1% larger. Its gap on the k-mesh is then 0.79 eV. That gives a mean electronic permittivity of 5.89 and a static one of 7.41, with the lowest vibration at 34 cm⁻¹. That relaxation, and any run in PBEsol with phonons or Berry phases, count in this record's times, but not in its values.", "A separate calculation in HSE06, on the structure that is given, and free to go on to a finer k-mesh, gave a mean electronic permittivity of 5.44."]}, "run_times": {"this_property": ["r²SCAN+rVV10 finite-difference Γ-point phonons with their ground state (24 atoms, 75 k-points, spin-polarised): 16 min on 16 vCPUs (AMD EPYC).", "r²SCAN+rVV10 single point with Berry-phase polarisation, 37 runs (24 atoms, 100 k-points, spin-polarised): 29 s to 2.4 min each on 16 vCPUs, summing to 54 min.", "HSE06 single point (24 atoms, 18 k-points, spin-polarised): 50 s on 16 vCPUs (AMD EPYC).", "HSE06 DFPT permittivity and Born charges with their ground state (24 atoms, 18 k-points, spin-polarised): 2.0 h on 32 vCPUs (Intel Xeon).", "PBEsol+U single point, 6 runs (24 atoms, spin-polarised): from 9 s (18 k-points) to 24 s (96 k-points) on 16 vCPUs (AMD EPYC), summing to 85 s.", "PBEsol+U single point, 8 runs (24 atoms, 12 k-points, spin-polarised, light settings): 9 to 69 s each on 4 vCPUs, summing to 3.5 min.", "PBEsol+U search for the lowest filling of the orbitals, 3 runs (24 atoms, 6 k-points, spin-polarised, light settings): 26 s to 4.2 min each on 4 vCPUs, summing to 5.3 min.", "PBEsol+U single point with band energies, 5 runs (24 atoms, 75 k-points, spin-polarised): from 20 s (bands at 31 k-points) to 47 s (bands at 146 k-points) on 16 vCPUs (AMD EPYC), summing to 2.4 min.", "PBEsol+U DFPT permittivity and Born charges with their ground state (24 atoms, 75 k-points, further k-points of its own for the field's response, spin-polarised): 7.3 min on 16 vCPUs (AMD EPYC).", "PBEsol+U relaxation, 2 runs (24 atoms, spin-polarised): 37 s (75 k-points, 2 steps) and 83 s (40 k-points, 10 steps) on 16 vCPUs (AMD EPYC).", "PBEsol+U DFPT Γ-point phonons, permittivity and Born charges with their ground state (24 atoms, 40 k-points, spin-polarised): 5.6 h on 16 vCPUs (Intel Xeon).", "Together these used 175 vCPU-hours."]}}